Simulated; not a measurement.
{"formula": "C18H16N2S2", "space_group": "P-1", "property": "relaxed structure and formation energy", "method": {"name": "r²SCAN+rVV10", "program": "dft", "known_error": "On molecular and organic crystals with hydrogen in our tests, none with a Hubbard U, it put 14 formation energies 0.1 eV per atom below their measured enthalpies, and made volumes 5% too small, on average. Its competing phases and elements may have used any of our builds. Put on one zero, their energies agreed within 0.13 meV per atom in nine of ten, but about one magnetic run in fifty ended in another state."}, "notes": ["The hull is built from a list of measured and predicted phases of these elements, in the same method. Most of those were relaxed by a learned potential and then loosely by DFT, which in a few left the potential's cell as it was.", "The formation energy leaves out zero-point energy, which matters with so much hydrogen.", "The cohesive energy is relative to free atoms, and not to free molecules.", "An organic compound can lie far above the hull and still keep, since its bonds change only over high barriers.", "The groups are judged by their atoms' distances, and leave out bonds to metals.", "A label such as C1 counts that element's sites, in the structure's order.", "The formation energy is relative to graphite, H₂ molecules, N₂ molecules and orthorhombic S₈.", "Our list of phases has no other structure of this formula, so none was compared."], "caution": "Some of these results are doubtful; see the notes after them.", "structure": {"cell": {"a": 7.305, "b": 10.071, "c": 10.562, "alpha": 106.12, "beta": 103.9, "gamma": 96.01}, "sites": [["C", "2i", 0.1175, 0.3956, 0.0985], ["C", "2i", 0.1941, 0.1467, 0.7993], ["C", "2i", 0.2109, 0.9073, 0.6636], ["C", "2i", 0.2178, 0.2807, 0.3111], ["C", "2i", 0.2201, 0.0508, 0.6714], ["C", "2i", 0.2267, 0.8039, 0.5522], ["C", "2i", 0.2467, 0.0892, 0.5587], ["C", "2i", 0.2568, 0.1798, 0.3784], ["C", "2i", 0.2502, 0.8403, 0.4369], ["C", "2i", 0.2581, 0.2179, 0.5188], ["C", "2i", 0.255, 0.981, 0.4424], ["C", "2i", 0.2695, 0.0308, 0.3317], ["C", "2i", 0.2721, 0.363, 0.5845], ["C", "2i", 0.2691, 0.7457, 0.3164], ["C", "2i", 0.3026, 0.9384, 0.2171], ["C", "2i", 0.2969, 0.7956, 0.2124], ["C", "2i", 0.3573, 0.9779, 0.103], ["C", "2i", 0.3224, 0.6194, 0.7828], ["H", "2i", 0.0222, 0.4505, 0.1504], ["H", "2i", 0.0585, 0.3672, -0.0127], ["H", "2i", 0.0893, 0.2121, 0.7762], ["H", "2i", 0.1451, 0.0851, 0.8589], ["H", "2i", 0.1877, 0.879, 0.7513], ["H", "2i", 0.1811, 0.635, 0.7329], ["H", "2i", 0.2192, 0.695, 0.5502], ["H", "2i", 0.2588, 0.4619, 0.1307], ["H", "2i", 0.2323, 0.9607, 0.015], ["H", "2i", 0.2682, 0.6364, 0.3106], ["H", "2i", 0.3278, 0.2176, 0.8644], ["H", "2i", 0.3219, 0.7238, 0.123], ["H", "2i", 0.359, 0.6714, 0.8934], ["H", "2i", 0.4275, 0.0872, 0.1349], ["H", "2i", 0.4555, 0.9119, 0.0672], ["H", "2i", 0.4298, 0.6604, 0.7407], ["N", "2i", 0.2195, 0.4139, 0.3792], ["N", "2i", 0.2588, 0.4557, 0.5154], ["S", "2i", 0.1376, 0.2308, 0.1308], ["S", "2i", 0.3199, 0.4362, 0.7639]], "relaxed_in": "r²SCAN+rVV10", "before_relaxation": {"source": "a measured one from the Crystallography Open Database", "space_group": "P-1", "cell": {"a": 7.595, "b": 10.186, "c": 10.574, "alpha": 105.96, "beta": 105.31, "gamma": 95.02}, "sites": [["C", "2i", 0.1085, 0.3989, 0.105], ["C", "2i", 0.1858, 0.1473, 0.8025], ["C", "2i", 0.2112, 0.9111, 0.6694], ["C", "2i", 0.2146, 0.2838, 0.3179], ["C", "2i", 0.2167, 0.0531, 0.6766], ["C", "2i", 0.2316, 0.8101, 0.5601], ["C", "2i", 0.2452, 0.0911, 0.5656], ["C", "2i", 0.2525, 0.1824, 0.3854], ["C", "2i", 0.2547, 0.8459, 0.4448], ["C", "2i", 0.2556, 0.2195, 0.5254], ["C", "2i", 0.2567, 0.9847, 0.4498], ["C", "2i", 0.2677, 0.0346, 0.3385], ["C", "2i", 0.273, 0.3635, 0.5931], ["C", "2i", 0.2781, 0.7541, 0.3255], ["C", "2i", 0.3014, 0.9443, 0.2247], ["C", "2i", 0.3024, 0.804, 0.222], ["C", "2i", 0.3461, 0.9823, 0.1076], ["C", "2i", 0.3475, 0.6154, 0.7978], ["H", "2i", 0.0289, 0.4455, 0.1556], ["H", "2i", 0.0526, 0.3824, 0.006], ["H", "2i", 0.1042, 0.2107, 0.7755], ["H", "2i", 0.1282, 0.0919, 0.848], ["H", "2i", 0.1923, 0.8846, 0.7448], ["H", "2i", 0.2251, 0.6363, 0.7587], ["H", "2i", 0.2301, 0.7173, 0.562], ["H", "2i", 0.2307, 0.4574, 0.1358], ["H", "2i", 0.2313, 0.9701, 0.0331], ["H", "2i", 0.277, 0.6587, 0.3169], ["H", "2i", 0.305, 0.201, 0.8661], ["H", "2i", 0.3211, 0.7409, 0.1438], ["H", "2i", 0.3941, 0.6668, 0.8965], ["H", "2i", 0.4077, 0.0793, 0.1402], ["H", "2i", 0.4284, 0.9224, 0.0732], ["H", "2i", 0.4332, 0.6428, 0.751], ["N", "2i", 0.2179, 0.4155, 0.3869], ["N", "2i", 0.2608, 0.4566, 0.5256], ["S", "2i", 0.133, 0.236, 0.137], ["S", "2i", 0.3293, 0.4329, 0.7743]]}}, "values": {"formation_energy_eV_per_atom": 0.02, "energy_above_hull_meV_per_atom": 199, "cohesive_energy_eV_per_atom": 5.03, "band_gap_eV": 1.66, "gap_is_direct": false, "least_direct_gap_eV": 1.73, "density_g_per_cm3": 1.51, "volume_Å3_per_atom": 9.37, "magnetic_order": "none", "covalent_groups_of_non_metals_per_formula_unit": {"C18H16N2S2": 1}, "dimensions_of_bonding": 0, "is_polar": false, "nearest_neighbours_Å": {"C–H": 1.08, "C–N": 1.33, "N–N": 1.33, "C–C": 1.38, "C–S": 1.76}, "neighbours": {"C1 and C18": "3 H at 1.09 Å and 1 S at 1.80 Å", "C2 and C17": "3 H at 1.09 Å and 1 C at 1.49 to 1.50 Å", "C3, C6, C14 and C16": "1 H at 1.08 to 1.09 Å and 2 C at 1.38 to 1.42 Å (C–C–C 119 to 124°)", "C4 and C13": "1 N at 1.33 Å, 1 C at 1.41 Å (N–C–C 122°) and 1 S at 1.76 Å", "C5, C7, C8, C10, C12 and C15": "3 C at 1.40 to 1.50 Å", "C9 and C11": "3 C at 1.40 to 1.42 Å", "H1, H2, H3, H4, H5, H6, H7, H8, H9, H10, H11, H12, H13, H14, H15 and H16": "1 C at 1.08 to 1.09 Å", "N1 and N2": "1 N at 1.33 Å and 1 C at 1.33 Å (N–N–C 120 to 121°)", "S1 and S2": "2 C at 1.76 to 1.80 Å (102 to 103° apart)"}, "lowest_mixture_of_other_formulas": [{"formula": "C", "share_of_atoms": 0.421}, {"formula": "CH4", "space_group": "I-43m", "share_of_atoms": 0.263, "formation_energy_eV_per_atom": -0.258, "structure_is_from": "the Materials Project"}, {"formula": "(NH4)2S", "space_group": "Fm-3m", "share_of_atoms": 0.217, "formation_energy_eV_per_atom": -0.377, "structure_is_from": "OQMD"}, {"formula": "(NH4)2S5", "space_group": "P2_1/c", "share_of_atoms": 0.099, "formation_energy_eV_per_atom": -0.3, "structure_is_from": "the Materials Project"}], "energy_above_that_mixture_meV_per_atom": 199}, "measured": ["Measured at 160 K: a = 7.595 Å, b = 10.186 Å, c = 10.574 Å, α = 105.96°, β = 105.31° and γ = 95.02° (Rahanyan et al., Organic & Biomolecular Chemistry, 2009; COD 7150597). The relaxed volume is 4.7% smaller. In the measured cell, the relaxed fractional coordinates put every atom but H within 0.23 Å of its measured place, and every H within 0.37 Å. A measured place of H is often rough, above all where it was found with X-rays, which hardly see H and put it too near the atom that it is bonded to."], "notes_on_the_results": {"notes": ["DFT reaches this structure both by itself and after a learned potential has taken the relaxation's first steps. No distortion of lower symmetry was looked for, except any that an order of spins or orbitals brings, so the crystal may be unstable against one.", "The strongest bonds, judged by their lengths, form separate C₁₈H₁₆N₂S₂ groups, and the shortest contact between those is H–H at 2.18 Å. Between atoms other than H it is C–C at 3.33 Å.", "No moments survive from a start with parallel spins.", "The band gap is indirect, from the zone-boundary point k = (0, 0, 0.5) to the zone-boundary point k = (0.5, 0.5, −0.5). The least direct gap lies at a point near k = (−0.54, 0.44, 0.32). Here k is in the reciprocal axes of the conventional cell.", "In our tests on crystals of molecules, so narrow a gap in r²SCAN+rVV10 was typically 25 to 40% narrower than HSE06's, which may itself be too narrow."]}, "run_times": {"relaxation_and_ground_state": ["The learned potential PET-MAD, first guess at the structure, which DFT may not use (76 atoms): 61 s on 4 vCPUs (AMD EPYC).", "r²SCAN+rVV10 single point, 2 runs (76 atoms, spin-polarised): 24 s (12 k-points) and 34 s (18 k-points) on 16 vCPUs (Intel Xeon).", "r²SCAN+rVV10 relaxation, 4 runs (76 atoms): from 15 s (16 k-points, 2 steps) to 88 s (18 k-points, 15 steps) on 16 vCPUs (Intel Xeon), summing to 3.5 min.", "r²SCAN+rVV10 single point with band energies, 3 runs (76 atoms, 16 k-points): from 27 s (bands at 30 k-points) to 68 s (bands at 59 k-points) on 16 vCPUs (Intel Xeon), summing to 2.2 min.", "Together these used 1.8 vCPU-hours."]}}